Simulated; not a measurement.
{"formula": "Ta4InAlC2", "space_group": "P-6m2", "property": "Bader charges", "method": {"name": "r²SCAN, with Bader's analysis of the density", "program": "our DFT code", "known_error": "In our tests on over 100 crystals, our DFT code's and VASP's mean charges of an element differed by 0.01 e in the median, and by about 0.3 e at most, in perchlorates, where our DFT code's match a calculation with all the electrons."}, "notes": ["Sites are numbered by element in the order of the structure's list, and are given only where an element's atoms differ by 0.05 e or more.", "A Bader charge is not an oxidation state: in a salt it's usually smaller, and in an alloy it also counts how the atoms share the space.", "Our own script averages the atoms' charges, and gives any maximum of the density on a bond between two like atoms of a non-metal or metalloid to those atoms.", "Electrons between the atoms, as in an electride, count as an atom's unless the density has a maximum there.", "The values leave out spin–orbit coupling."], "values": {"mean_charges_e": {"Ta": 1.14, "In": -0.44, "Al": -0.13, "C": -2.0}, "charges_of_unlike_sites_e": {"Ta1": 1.06, "Ta2": 1.23}, "mean_basin_volumes_Å3": {"Ta": 14.8, "In": 21.3, "Al": 16.7, "C": 10.9}}, "structure": {"cell": {"a": 3.108, "c": 14.228}, "sites": [["Ta", "2g", 0, 0, 0.3443], ["Ta", "2h", "1/3", "2/3", 0.1704], ["In", "1a", 0, 0, 0], ["Al", "1d", "1/3", "2/3", 0.5], ["C", "2i", "2/3", "1/3", 0.2568]], "relaxed_in": "r²SCAN", "starting_structure": "a calculated one from the Open Quantum Materials Database"}, "ground_state": {"method": "r²SCAN", "program": "our DFT code", "energy_above_hull_meV_per_atom": 39, "magnetic_order": "none"}, "run_times": {"this_property": ["Our DFT code, r²SCAN single point with Bader charges (8 atoms, 1,024 k-points): 38 s on 4 vCPUs (AMD EPYC)."]}}